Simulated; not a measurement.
{"series": "Dopants on 2.08% of the O sites of α-Ga₂O₃ (1.3×10²¹ cm⁻³)", "what_changes": "the dopant", "about": "These values are gathered from the members' own records, and the series may have further members that aren't given here. A pair of members is compared in the methods that have both. The methods disagree on it if two put it in opposite orders, each by more than any stated margin, and it's otherwise too close to tell if one is within that margin. Signs are counted likewise. A percentage is null where the mean size is within the margin. Agreement between methods doesn't show that they're right.", "quantities": [{"quantity": "free electrons for each dopant, with holes negative", "methods_and_checks": ["Plane-wave PAW calculations in VASP 6.6.1 (our patched build) of ordered supercells with the undoped lattice, on r²SCAN's structures (with rVV10 in a layered host), with no spin–orbit coupling. Our own script unfolds their bands onto the host's."], "members": [{"member": "H", "note": "In HSE06, r²SCAN, TASK and LAK its effect on the Fermi level is uncertain. In HSE06, r²SCAN, TASK and LAK it mixes so much with the band that its mass is rough.", "HSE06": 1.0, "r²SCAN": 1.0, "TASK": 1.0, "LAK": 1.0}, {"member": "F", "HSE06": 1.0, "r²SCAN": 1.0, "TASK": 1.0, "LAK": 1.0}, {"member": "Cl", "HSE06": 1.0, "r²SCAN": 1.0, "TASK": 1.0, "LAK": 1.0}], "agreement": {"margin": 0.15, "all methods": {"on_each_member's_sign": {"agree": 3, "disagree": 0}, "on_each_pair's_order": {"agree": 0, "disagree": 0, "too_close_to_tell": 3}}, "r²SCAN against HSE06": {"on_each_member's_sign": {"agree": 3, "disagree": 0}, "on_each_pair's_order": {"agree": 0, "disagree": 0, "too_close_to_tell": 3}, "mean_difference": 0.0, "mean_absolute_difference_as_percent_of_the_mean_size": 0.0, "mean_absolute_difference_in_changes_between_members_as_percent_of_their_mean_size": null}, "TASK against HSE06": {"on_each_member's_sign": {"agree": 3, "disagree": 0}, "on_each_pair's_order": {"agree": 0, "disagree": 0, "too_close_to_tell": 3}, "mean_difference": 0.0, "mean_absolute_difference_as_percent_of_the_mean_size": 0.0, "mean_absolute_difference_in_changes_between_members_as_percent_of_their_mean_size": null}, "LAK against HSE06": {"on_each_member's_sign": {"agree": 3, "disagree": 0}, "on_each_pair's_order": {"agree": 0, "disagree": 0, "too_close_to_tell": 3}, "mean_difference": 0.0, "mean_absolute_difference_as_percent_of_the_mean_size": 0.0, "mean_absolute_difference_in_changes_between_members_as_percent_of_their_mean_size": null}}}, {"quantity": "the change in the gap between the host's band edges, at the undoped lattice, in eV", "methods_and_checks": ["Plane-wave PAW calculations in VASP 6.6.1 (our patched build) of ordered supercells with the undoped lattice, on r²SCAN's structures (with rVV10 in a layered host), with no spin–orbit coupling. Our own script unfolds their bands onto the host's. None of these functionals has the carriers' dynamical screening, which narrows a real doped crystal's gap, and only the hybrid has part of their exchange. The gap's narrowing by carriers missed our check: for Si in β-Ga₂O₃ and Zn in GaAs, HSE06 gave only about 12% of that inferred from measurements, and the meta-GGAs about 5%. For 11 isovalent dopants in tetrahedral hosts and In₂O₃, HSE06's change of gap, with the lattice free, always had the measured sign, and a median error of 0.02 eV, or 18% (15 to 34% in the meta-GGAs). It missed our check on the differences between one host's dopants. The array's shape matters. For 147 dopants in two shapes of cell, scaled to one concentration, r²SCAN's change of gap differed by a median of 0.012 eV (28% of it), and for one in ten by over 0.04 eV, or more than its own size. The edges are the host's own, at 0.45 of the way from Γ to X and at Γ, and each is the mean of any states that the dopant splits, at one k-point of the cell. Its own states, a split-off one or another valley may lie further into the gap."], "members": [{"member": "H", "note": "In HSE06, r²SCAN, TASK and LAK its effect on the Fermi level is uncertain. In HSE06, r²SCAN, TASK and LAK it mixes so much with the band that its mass is rough.", "HSE06": 0.086, "r²SCAN": 0.189, "TASK": 0.144, "LAK": 0.177}, {"member": "F", "HSE06": -0.18, "r²SCAN": -0.062, "TASK": -0.076, "LAK": -0.066}, {"member": "Cl", "HSE06": -0.093, "r²SCAN": 0.029, "TASK": 0.003, "LAK": 0.039}], "agreement": {"margin": 0.01, "all methods": {"on_each_member's_sign": {"agree": 2, "disagree": 1}, "on_each_pair's_order": {"agree": 3, "disagree": 0}}, "r²SCAN against HSE06": {"on_each_member's_sign": {"agree": 2, "disagree": 1}, "on_each_pair's_order": {"agree": 3, "disagree": 0}, "mean_difference": 0.114, "mean_absolute_difference_as_percent_of_the_mean_size": 95.5, "mean_absolute_difference_in_changes_between_members_as_percent_of_their_mean_size": 7.1}, "TASK against HSE06": {"on_each_member's_sign": {"agree": 2, "disagree": 0, "too_close_to_tell": 1}, "on_each_pair's_order": {"agree": 3, "disagree": 0}, "mean_difference": 0.086, "mean_absolute_difference_as_percent_of_the_mean_size": 71.9, "mean_absolute_difference_in_changes_between_members_as_percent_of_their_mean_size": 17.3}, "LAK against HSE06": {"on_each_member's_sign": {"agree": 2, "disagree": 1}, "on_each_pair's_order": {"agree": 3, "disagree": 0}, "mean_difference": 0.112, "mean_absolute_difference_as_percent_of_the_mean_size": 93.9, "mean_absolute_difference_in_changes_between_members_as_percent_of_their_mean_size": 15.4}}}, {"quantity": "the change in the gap once the lattice is free, in eV", "methods_and_checks": ["Plane-wave PAW calculations in VASP 6.6.1 (our patched build) of ordered supercells with the undoped lattice, on r²SCAN's structures (with rVV10 in a layered host), with no spin–orbit coupling. Our own script unfolds their bands onto the host's. None of these functionals has the carriers' dynamical screening, which narrows a real doped crystal's gap, and only the hybrid has part of their exchange. The gap's narrowing by carriers missed our check: for Si in β-Ga₂O₃ and Zn in GaAs, HSE06 gave only about 12% of that inferred from measurements, and the meta-GGAs about 5%. For 11 isovalent dopants in tetrahedral hosts and In₂O₃, HSE06's change of gap, with the lattice free, always had the measured sign, and a median error of 0.02 eV, or 18% (15 to 34% in the meta-GGAs). It missed our check on the differences between one host's dopants. The array's shape matters. For 147 dopants in two shapes of cell, scaled to one concentration, r²SCAN's change of gap differed by a median of 0.012 eV (28% of it), and for one in ten by over 0.04 eV, or more than its own size. The edges are the host's own, at 0.45 of the way from Γ to X and at Γ, and each is the mean of any states that the dopant splits, at one k-point of the cell. Its own states, a split-off one or another valley may lie further into the gap. To that is added the undoped host's change of gap, in r²SCAN, under the strain that would free the doped cell."], "members": [{"member": "H", "note": "In HSE06, r²SCAN, TASK and LAK its effect on the Fermi level is uncertain. In HSE06, r²SCAN, TASK and LAK it mixes so much with the band that its mass is rough.", "HSE06": -0.004, "r²SCAN": 0.099, "TASK": 0.054, "LAK": 0.087}, {"member": "F", "HSE06": -0.299, "r²SCAN": -0.181, "TASK": -0.195, "LAK": -0.185}, {"member": "Cl", "HSE06": -0.352, "r²SCAN": -0.23, "TASK": -0.256, "LAK": -0.22}], "agreement": {"margin": 0.01, "all methods": {"on_each_member's_sign": {"agree": 2, "disagree": 0, "too_close_to_tell": 1}, "on_each_pair's_order": {"agree": 3, "disagree": 0}}, "r²SCAN against HSE06": {"on_each_member's_sign": {"agree": 2, "disagree": 0, "too_close_to_tell": 1}, "on_each_pair's_order": {"agree": 3, "disagree": 0}, "mean_difference": 0.114, "mean_absolute_difference_as_percent_of_the_mean_size": 52.4, "mean_absolute_difference_in_changes_between_members_as_percent_of_their_mean_size": 5.5}, "TASK against HSE06": {"on_each_member's_sign": {"agree": 2, "disagree": 0, "too_close_to_tell": 1}, "on_each_pair's_order": {"agree": 3, "disagree": 0}, "mean_difference": 0.086, "mean_absolute_difference_as_percent_of_the_mean_size": 39.4, "mean_absolute_difference_in_changes_between_members_as_percent_of_their_mean_size": 13.2}, "LAK against HSE06": {"on_each_member's_sign": {"agree": 2, "disagree": 0, "too_close_to_tell": 1}, "on_each_pair's_order": {"agree": 3, "disagree": 0}, "mean_difference": 0.112, "mean_absolute_difference_as_percent_of_the_mean_size": 51.5, "mean_absolute_difference_in_changes_between_members_as_percent_of_their_mean_size": 11.8}}}, {"quantity": "the Fermi level's depth into the conduction band, in eV", "methods_and_checks": ["Plane-wave PAW calculations in VASP 6.6.1 (our patched build) of ordered supercells with the undoped lattice, on r²SCAN's structures (with rVV10 in a layered host), with no spin–orbit coupling. Our own script unfolds their bands onto the host's. The rise of the absorption edge, or of the Fermi level over the valence edge, missed our check: for 10 donors in oxides and GaN, HSE06's was always above the measured one, by a median of 0.24 eV, or 82%, and the meta-GGAs' by 0.23 to 0.29 eV. It had the right order in 39 of the 41 pairs of one lab's samples that differ by over 0.05 eV. Between two shapes of cell, for 120 donors and acceptors in r²SCAN, the dopant's effect on the Fermi level differed by a median of 0.006 eV (2% of its depth), and for one in ten by over 0.04 eV (9%). Its effect on the mass differed by under 4% of the mass for nine in ten."], "members": [{"member": "H", "note": "In HSE06, r²SCAN, TASK and LAK its effect on the Fermi level is uncertain. In HSE06, r²SCAN, TASK and LAK it mixes so much with the band that its mass is rough.", "HSE06": 0.964, "r²SCAN": 0.913, "TASK": 0.788, "LAK": 0.89}, {"member": "F", "HSE06": 1.322, "r²SCAN": 1.273, "TASK": 1.202, "LAK": 1.25}, {"member": "Cl", "HSE06": 1.323, "r²SCAN": 1.272, "TASK": 1.203, "LAK": 1.248}], "agreement": {"margin": 0.03, "all methods": {"on_each_member's_sign": {"agree": 3, "disagree": 0}, "on_each_pair's_order": {"agree": 2, "disagree": 0, "too_close_to_tell": 1}}, "r²SCAN against HSE06": {"on_each_member's_sign": {"agree": 3, "disagree": 0}, "on_each_pair's_order": {"agree": 2, "disagree": 0, "too_close_to_tell": 1}, "mean_difference": -0.0503, "mean_absolute_difference_as_percent_of_the_mean_size": 4.2, "mean_absolute_difference_in_changes_between_members_as_percent_of_their_mean_size": 0.6}, "TASK against HSE06": {"on_each_member's_sign": {"agree": 3, "disagree": 0}, "on_each_pair's_order": {"agree": 2, "disagree": 0, "too_close_to_tell": 1}, "mean_difference": -0.139, "mean_absolute_difference_as_percent_of_the_mean_size": 11.5, "mean_absolute_difference_in_changes_between_members_as_percent_of_their_mean_size": 15.6}, "LAK against HSE06": {"on_each_member's_sign": {"agree": 3, "disagree": 0}, "on_each_pair's_order": {"agree": 2, "disagree": 0, "too_close_to_tell": 1}, "mean_difference": -0.0737, "mean_absolute_difference_as_percent_of_the_mean_size": 6.1, "mean_absolute_difference_in_changes_between_members_as_percent_of_their_mean_size": 0.8}}}, {"quantity": "the electrons' optical mass, in free electron masses", "methods_and_checks": ["Plane-wave PAW calculations in VASP 6.6.1 (our patched build) of ordered supercells with the undoped lattice, on r²SCAN's structures (with rVV10 in a layered host), with no spin–orbit coupling. Our own script unfolds their bands onto the host's. The masses missed our check against measured plasma energies: for 10 pairs of host and dopant, HSE06's median error was 32%, and the meta-GGAs' 19 to 34%. In HSE06, Mo in In₂O₃ got no mass, and counts as a miss. P in Ge was within 1%, Sn in In₂O₃ about 10% too light, C in GaAs 45% too heavy, and Nb in SrTiO₃ 65% too light. Two labs' masses for Al in ZnO themselves differ by a factor of 1.8. Between two shapes of cell, for 120 donors and acceptors in r²SCAN, the dopant's effect on the Fermi level differed by a median of 0.006 eV (2% of its depth), and for one in ten by over 0.04 eV (9%). Its effect on the mass differed by under 4% of the mass for nine in ten."], "members": [{"member": "H", "note": "In HSE06, r²SCAN, TASK and LAK its effect on the Fermi level is uncertain. In HSE06, r²SCAN, TASK and LAK it mixes so much with the band that its mass is rough.", "HSE06": 0.595, "r²SCAN": 0.657, "TASK": 0.794, "LAK": 0.675}, {"member": "F", "HSE06": 0.413, "r²SCAN": 0.439, "TASK": 0.448, "LAK": 0.44}, {"member": "Cl", "HSE06": 0.414, "r²SCAN": 0.44, "TASK": 0.449, "LAK": 0.441}], "agreement": {"margin": 0.05, "all methods": {"on_each_member's_sign": {"agree": 3, "disagree": 0}, "on_each_pair's_order": {"agree": 2, "disagree": 0, "too_close_to_tell": 1}}, "r²SCAN against HSE06": {"on_each_member's_sign": {"agree": 3, "disagree": 0}, "on_each_pair's_order": {"agree": 2, "disagree": 0, "too_close_to_tell": 1}, "mean_difference": 0.038, "mean_absolute_difference_as_percent_of_the_mean_size": 8.0, "mean_absolute_difference_in_changes_between_members_as_percent_of_their_mean_size": 19.8}, "TASK against HSE06": {"on_each_member's_sign": {"agree": 3, "disagree": 0}, "on_each_pair's_order": {"agree": 2, "disagree": 0, "too_close_to_tell": 1}, "mean_difference": 0.0897, "mean_absolute_difference_as_percent_of_the_mean_size": 18.9, "mean_absolute_difference_in_changes_between_members_as_percent_of_their_mean_size": 90.1}, "LAK against HSE06": {"on_each_member's_sign": {"agree": 3, "disagree": 0}, "on_each_pair's_order": {"agree": 2, "disagree": 0, "too_close_to_tell": 1}, "mean_difference": 0.0447, "mean_absolute_difference_as_percent_of_the_mean_size": 9.4, "mean_absolute_difference_in_changes_between_members_as_percent_of_their_mean_size": 29.1}}}, {"quantity": "the electrons' optical mass over that of the undoped host's rigid bands with as many, less one, in %", "methods_and_checks": ["Plane-wave PAW calculations in VASP 6.6.1 (our patched build) of ordered supercells with the undoped lattice, on r²SCAN's structures (with rVV10 in a layered host), with no spin–orbit coupling. Our own script unfolds their bands onto the host's. Between two shapes of cell, for 120 donors and acceptors in r²SCAN, the dopant's effect on the Fermi level differed by a median of 0.006 eV (2% of its depth), and for one in ten by over 0.04 eV (9%). Its effect on the mass differed by under 4% of the mass for nine in ten."], "members": [{"member": "H", "note": "In HSE06, r²SCAN, TASK and LAK its effect on the Fermi level is uncertain. In HSE06, r²SCAN, TASK and LAK it mixes so much with the band that its mass is rough.", "HSE06": 41.0, "r²SCAN": 50.0, "TASK": 78.0, "LAK": 54.0}, {"member": "F", "HSE06": -2.0, "r²SCAN": 0.0, "TASK": 0.0, "LAK": 0.0}, {"member": "Cl", "HSE06": -2.0, "r²SCAN": 1.0, "TASK": 1.0, "LAK": 1.0}], "agreement": {"margin": 8.0, "all methods": {"on_each_member's_sign": {"agree": 1, "disagree": 0, "too_close_to_tell": 2}, "on_each_pair's_order": {"agree": 2, "disagree": 0, "too_close_to_tell": 1}}, "r²SCAN against HSE06": {"on_each_member's_sign": {"agree": 1, "disagree": 0, "too_close_to_tell": 2}, "on_each_pair's_order": {"agree": 2, "disagree": 0, "too_close_to_tell": 1}, "mean_difference": 4.67, "mean_absolute_difference_as_percent_of_the_mean_size": 31.1, "mean_absolute_difference_in_changes_between_members_as_percent_of_their_mean_size": 16.3}, "TASK against HSE06": {"on_each_member's_sign": {"agree": 1, "disagree": 0, "too_close_to_tell": 2}, "on_each_pair's_order": {"agree": 2, "disagree": 0, "too_close_to_tell": 1}, "mean_difference": 14.0, "mean_absolute_difference_as_percent_of_the_mean_size": 93.3, "mean_absolute_difference_in_changes_between_members_as_percent_of_their_mean_size": 81.4}, "LAK against HSE06": {"on_each_member's_sign": {"agree": 1, "disagree": 0, "too_close_to_tell": 2}, "on_each_pair's_order": {"agree": 2, "disagree": 0, "too_close_to_tell": 1}, "mean_difference": 6.0, "mean_absolute_difference_as_percent_of_the_mean_size": 40.0, "mean_absolute_difference_in_changes_between_members_as_percent_of_their_mean_size": 25.6}}}, {"quantity": "the lattice's mean linear strain over the dopants' density, in Å³", "methods_and_checks": ["r²SCAN in VASP 6.6.1 (our patched build): the stress of an ordered supercell, relaxed at the undoped lattice, over the host's stiffness. Against measured lattices, for 17 dopants in Si, Ge, diamond, GaAs, GaSb and two oxides, the median error in the strain over the dopants' density was 0.25 Å³, or 9%, with every sign right, which passed our check. In those oxides, Nb's in SrTiO₃ was 1% too large, and Sn's in In₂O₃ 37% too small. It has no layered host."], "members": [{"member": "H", "note": "In HSE06, r²SCAN, TASK and LAK its effect on the Fermi level is uncertain. In HSE06, r²SCAN, TASK and LAK it mixes so much with the band that its mass is rough.", "r²SCAN": 2.05}, {"member": "F", "r²SCAN": 2.72}, {"member": "Cl", "r²SCAN": 5.96}]}, {"quantity": "the scattering potential for electrons, in eV Å³", "methods_and_checks": ["Plane-wave PAW calculations in VASP 6.6.1 (our patched build) of ordered supercells with the undoped lattice, on r²SCAN's structures (with rVV10 in a layered host), with no spin–orbit coupling. Our own script unfolds their bands onto the host's. The array folds host states near the conduction edge onto each other, and the dopant's self-consistent potential mixes them. The scattering potential is the root-mean-square matrix element between those that first become nearly level, about 1.31 eV from the edge and 0.70 Å⁻¹ apart, times the cell's volume. Where a second band is nearly level at the same wavevector, the mean includes the element with it too, which may be zero by symmetry. In the Born approximation the rate of scattering between them goes as its square. It isn't a mobility, and says nothing of scattering between other states. It's left out where the dopant mixes them strongly with further levels. It hasn't been checked against measurements."], "members": [{"member": "H", "note": "In HSE06, r²SCAN, TASK and LAK its effect on the Fermi level is uncertain. In HSE06, r²SCAN, TASK and LAK it mixes so much with the band that its mass is rough.", "HSE06": 160.0, "r²SCAN": 150.0, "LAK": 150.0}, {"member": "F", "HSE06": 35.0, "r²SCAN": 30.0, "TASK": 29.0, "LAK": 34.0}, {"member": "Cl", "HSE06": 2.0, "TASK": 2.0, "LAK": 2.0}], "agreement": {"margin": 10.0, "all methods": {"on_each_member's_sign": {"agree": 2, "disagree": 0, "too_close_to_tell": 1}, "on_each_pair's_order": {"agree": 3, "disagree": 0}}, "LAK against HSE06": {"on_each_member's_sign": {"agree": 2, "disagree": 0, "too_close_to_tell": 1}, "on_each_pair's_order": {"agree": 3, "disagree": 0}, "mean_difference": -3.67, "mean_absolute_difference_as_percent_of_the_mean_size": 5.6, "mean_absolute_difference_in_changes_between_members_as_percent_of_their_mean_size": 6.3}, "r²SCAN against HSE06": {"on_each_member's_sign": {"agree": 2, "disagree": 0}, "on_each_pair's_order": {"agree": 1, "disagree": 0}, "mean_difference": -7.5, "mean_absolute_difference_as_percent_of_the_mean_size": 7.7, "mean_absolute_difference_in_changes_between_members_as_percent_of_their_mean_size": 4.0}, "TASK against HSE06": {"on_each_member's_sign": {"agree": 1, "disagree": 0, "too_close_to_tell": 1}, "on_each_pair's_order": {"agree": 1, "disagree": 0}, "mean_difference": -3.0, "mean_absolute_difference_as_percent_of_the_mean_size": 16.2, "mean_absolute_difference_in_changes_between_members_as_percent_of_their_mean_size": 18.2}}}]}